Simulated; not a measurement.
{"material": "amorphous Nb₀.₉Ga₀.₁O₂.₄ on monolayer WS₂", "family": "amorphous insulators on monolayer channels", "design": {"channel": "WS2", "host": "Nb", "guest": "Ga", "share": 0.1, "nitrogen": 0}, "what": "one periodic stack of amorphous Nb₀.₉Ga₀.₁O₂.₄ and monolayer WS₂, with two interfaces", "formula": "Ga3Nb29W12H8O81S24", "method": "A stack is periodic, with one perfect trigonal prismatic sheet of 12 formula units between the two faces of a film of the insulator. The film was melted and quenched alone by the learned potential PET-MAD, with every mass set to 25 u, and four hydrogens on each face, which extra anions balance (two H₂O in an oxide). Restraints kept it within 21 Å, the anions apart, and each hydrogen on an anion near its face. That potential, with D3's dispersion, laid the sheet on the film and set the stack's height. Then r²SCAN+rVV10 relaxed its atoms for up to about eight steps at Γ, and r²SCAN at one other k-point lined up the sheet and the film's middle by the potentials at their atoms. The insulator's edges are medians over 6 cells of the glass alone, which PET-MAD quenched and r²SCAN relaxed. They are from PBE0 with 1/ε∞ of exact exchange, in one snapshot of PET-MAD's zero-point and 300 K vibrations. The sheet is cut from the 2H crystal, as r²SCAN+rVV10 relaxes that. Its edges are the free sheet's in HSE06, each moved as spin–orbit coupling moves r²SCAN's. The code is our DFT code, but for the crystal, the spin–orbit shifts and the glass's ε∞, which are VASP's.", "check_against_measurements": {"summary": "This method failed its check, against 20 barriers for holes by photoemission on MoS₂ and WS₂ of one or more layers. A change of insulator was 1.31 eV off (root mean square), where 0.5 was allowed and predicting no change gives 1.28. The values were 1.0 eV off, and the worst, one each of TiO₂ and ZnO, 2.5 eV. Three changes of channel on silica were 0.95 eV off, against 0.57. Six conduction edges by internal photoemission were from 0.4 eV too low to 1.4 eV too high. These figures are from before hydrogen was tethered to the anions in the melt. The channel's gap, which the barrier for electrons subtracts, is unchecked, as are the density, the permittivity and the bonds.", "properties": {}}, "caveats": ["The barriers rest on the dipoles of the film's faces, which the potential and the assumed amount of hydrogen set, and the standard errors leave that out. The potential feels no long-range field, and nothing keeps a film unpolarised. So a stack's barriers are for the film's middle, between faces whose own can differ by 2 eV. An insulator that is grown on a sheet may meet it quite differently, and its screening of the sheet's gap isn't included.", "A stack has a gap if r²SCAN gives it over 0.3 eV at its one k-point. The others are averaged in, and the mean is unsound if they are the majority.", "By our own rule, a cell is partly crystallised if its cations' strongest Bragg peak is over half a perfect crystal's. Glassy ones have 0.15 to 0.4 of it, and some lie between.", "The hybrid's gaps of these glasses can miss those of real films by about 2 eV either way. Silica's is 9.9 eV against a measured 8.9 (Afanas'ev and Stesmans, 2000).", "The quick quench leaves defects in some films, such as molecules of water, or silicon with under four anions."], "this_stack": {"electron_barrier_ev": -0.308, "hole_barrier_ev": 3.627, "r2scan_gap_at_one_k_point_ev": 1.157}, "mean_of_all_stacks": {"electron_barrier_ev": -0.02, "hole_barrier_ev": 3.338, "percent_with_a_gap": 100.0}, "partly_crystallised": false, "strongest_bragg_peak_of_the_cations": 0.212, "closest_pair_across_without_hydrogen": {"atoms": "S–O", "angstrom": 3.14}, "hydrogens_on_no_anion": 0, "oxygens_with_two_or_more_hydrogens": 1, "quench_ps": 15.0, "structure_from_learned_potential": {"lattice_angstrom": [[10.97, 0.0, 0.0], [-5.485, 9.5, 0.0], [0.0, 0.0, 26.314]], "sites_fractional": [["W", 0.171, 0.6786, 0.0473], ["S", 0.8374, 0.3449, 0.988], ["S", 0.8363, 0.3448, 0.1061], ["W", 0.3371, 0.0114, 0.0478], ["S", 0.004, 0.6781, 0.9882], ["S", 0.0037, 0.6772, 0.1068], ["W", 0.1709, 0.1777, 0.048], ["S", 0.8371, 0.8445, 0.9884], ["S", 0.8373, 0.8449, 0.107], ["W", 0.3374, 0.511, 0.0471], ["S", 0.0042, 0.1777, 0.9884], ["S", 0.0036, 0.1783, 0.107], ["W", 0.5035, 0.8448, 0.0475], ["S", 0.1703, 0.511, 0.9881], ["S", 0.1713, 0.5118, 0.1058], ["W", 0.5033, 0.3443, 0.0477], ["S", 0.1705, 0.0112, 0.9885], ["S", 0.1704, 0.011, 0.1075], ["W", 0.6703, 0.6781, 0.0478], ["S", 0.3368, 0.344, 0.9882], ["S", 0.3372, 0.3457, 0.1071], ["W", 0.8375, 0.0112, 0.0477], ["S", 0.504, 0.6783, 0.9881], ["S", 0.503, 0.678, 0.1067], ["W", 0.6698, 0.1778, 0.0473], ["S", 0.3375, 0.8452, 0.9882], ["S", 0.3373, 0.8447, 0.1068], ["W", 0.8365, 0.5113, 0.0474], ["S", 0.5032, 0.1778, 0.9882], ["S", 0.5041, 0.1783, 0.1072], ["W", 0.0041, 0.8448, 0.0478], ["S", 0.6699, 0.5117, 0.9883], ["S", 0.6705, 0.512, 0.107], ["W", 0.0036, 0.3443, 0.0473], ["S", 0.6708, 0.011, 0.9883], ["S", 0.6705, 0.0115, 0.1068], ["O", 0.2184, 0.7837, 0.7604], ["O", 0.396, 0.2413, 0.6875], ["O", 0.9559, 0.9015, 0.2557], ["O", 0.2034, 0.4307, 0.5591], ["O", 0.3401, 0.8899, 0.3911], ["Nb", 0.4893, 0.8174, 0.5385], ["Nb", 0.554, 0.2502, 0.729], ["O", 0.8591, 0.1463, 0.4241], ["O", 0.8779, 0.8929, 0.4516], ["O", 0.0377, 0.3859, 0.476], ["Nb", 0.9945, 0.8759, 0.3914], ["O", 0.2189, 0.6901, 0.208], ["O", 0.4081, 0.1439, 0.3349], ["O", 0.1638, 0.4396, 0.7673], ["O", 0.9957, 0.229, 0.3352], ["O", 0.0333, 0.3673, 0.6314], ["O", 0.1127, 0.0313, 0.34], ["Nb", 0.5998, 0.5425, 0.5796], ["Nb", 0.2017, 0.3724, 0.4958], ["O", 0.3591, 0.6322, 0.6291], ["O", 0.4352, 0.6185, 0.7204], ["O", 0.4521, 0.9125, 0.4846], ["O", 0.9048, 0.2399, 0.7322], ["Nb", 0.656, 0.4563, 0.4731], ["O", 0.207, 0.6797, 0.8858], ["O", 0.4379, 0.8565, 0.707], ["Nb", 0.1296, 0.7312, 0.694], ["Nb", 0.3437, 0.5259, 0.7924], ["Nb", 0.7912, 0.6738, 0.6891], ["O", 0.6198, 0.9803, 0.3721], ["Nb", 0.4611, 0.8102, 0.3461], ["O", 0.4064, 0.4041, 0.3534], ["O", 0.1233, 0.2102, 0.2489], ["Nb", 0.5078, 0.7761, 0.6633], ["O", 0.1368, 0.6943, 0.4644], ["Nb", 0.4203, 0.5408, 0.4033], ["O", 0.8935, 0.8304, 0.6475], ["O", 0.9726, 0.5525, 0.2829], ["O", 0.6558, 0.1954, 0.691], ["O", 0.1688, 0.1888, 0.5073], ["O", 0.428, 0.7314, 0.8062], ["O", 0.6333, 0.0156, 0.7794], ["O", 0.5956, 0.5179, 0.4151], ["O", 0.7001, 0.4016, 0.3423], ["Nb", 0.7388, 0.9488, 0.416], ["Nb", 0.0713, 0.3486, 0.6999], ["Nb", 0.1984, 0.9501, 0.7868], ["Nb", 0.5155, 0.3156, 0.3682], ["O", 0.1904, 0.1181, 0.7627], ["O", 0.9623, 0.456, 0.3787], ["O", 0.0743, 0.7889, 0.3408], ["O", 0.3649, 0.857, 0.2972], ["Nb", 0.2563, 0.9509, 0.3156], ["O", 0.9391, 0.6273, 0.7034], ["O", 0.8181, 0.4481, 0.4734], ["O", 0.9939, 0.3651, 0.2019], ["Nb", 0.8043, 0.8421, 0.5216], ["O", 0.2207, 0.9619, 0.2526], ["O", 0.2415, 0.3368, 0.6897], ["Nb", 0.4545, 0.4655, 0.6903], ["Nb", 0.161, 0.0349, 0.5462], ["Nb", 0.4412, 0.8966, 0.7832], ["O", 0.8837, 0.6755, 0.4008], ["O", 0.8543, 0.9273, 0.3612], ["O", 0.3256, 0.6265, 0.3704], ["O", 0.1831, 0.7491, 0.6263], ["O", 0.6053, 0.7242, 0.557], ["Nb", 0.1593, 0.5592, 0.6053], ["Nb", 0.276, 0.8769, 0.4569], ["Nb", 0.1921, 0.1224, 0.691], ["O", 0.7368, 0.6378, 0.51], ["O", 0.4387, 0.4237, 0.6172], ["O", 0.4209, 0.4204, 0.7696], ["Ga", 0.8716, 0.9821, 0.6407], ["O", 0.1908, 0.0738, 0.6142], ["O", 0.784, 0.6575, 0.3021], ["O", 0.9944, 0.8687, 0.5353], ["O", 0.0531, 0.8696, 0.8249], ["O", 0.1984, 0.3746, 0.4134], ["O", 0.0224, 0.5457, 0.5612], ["O", 0.5662, 0.741, 0.4044], ["O", 0.8537, 0.9833, 0.5709], ["Ga", 0.7299, 0.0923, 0.7204], ["O", 0.775, 0.7427, 0.7457], ["O", 0.3426, 0.9439, 0.8329], ["O", 0.7131, 0.9524, 0.6761], ["O", 0.6793, 0.9039, 0.4876], ["O", 0.14, 0.5586, 0.6878], ["O", 0.7454, 0.5534, 0.6111], ["Nb", 0.0062, 0.3236, 0.3965], ["O", 0.678, 0.727, 0.2085], ["O", 0.6243, 0.4611, 0.705], ["O", 0.1483, 0.951, 0.4346], ["O", 0.5233, 0.8988, 0.6013], ["Nb", 0.8757, 0.5796, 0.3379], ["O", 0.3916, 0.5114, 0.4757], ["O", 0.3081, 0.686, 0.5425], ["Nb", 0.1017, 0.522, 0.2442], ["O", 0.5448, 0.3848, 0.5309], ["O", 0.2067, 0.4786, 0.2801], ["O", 0.319, 0.4948, 0.8636], ["O", 0.0195, 0.1259, 0.6761], ["O", 0.5614, 0.7604, 0.301], ["O", 0.5322, 0.2687, 0.4341], ["O", 0.6075, 0.6587, 0.6552], ["O", 0.2921, 0.9997, 0.5192], ["O", 0.6555, 0.3308, 0.7896], ["Nb", 0.9943, 0.0808, 0.2956], ["O", 0.4218, 0.0748, 0.7529], ["O", 0.8114, 0.001, 0.269], ["Nb", 0.7363, 0.7924, 0.2679], ["O", 0.151, 0.9257, 0.705], ["Ga", 0.0001, 0.5301, 0.4937], ["H", 0.0022, 0.2828, 0.1958], ["H", 0.2942, 0.7728, 0.2242], ["H", 0.1791, 0.3098, 0.2591], ["H", 0.0281, 0.8758, 0.2508], ["H", 0.2534, 0.7733, 0.8705], ["H", 0.7048, 0.4296, 0.7973], ["H", 0.2861, 0.5516, 0.881], ["H", 0.1083, 0.6489, 0.8829]]}, "structure_after_r2scan": {"lattice_angstrom": [[10.97, 0.0, 0.0], [-5.485, 9.5, 0.0], [0.0, 0.0, 26.314]], "sites_fractional": [["W", 0.1695, 0.6567, 0.0348], ["S", 0.8362, 0.323, 0.9749], ["S", 0.8346, 0.3224, 0.0939], ["W", 0.3359, 0.9896, 0.0343], ["S", 0.0029, 0.6564, 0.975], ["S", 0.0021, 0.656, 0.0943], ["W", 0.1694, 0.1563, 0.0349], ["S", 0.836, 0.8231, 0.9749], ["S", 0.8361, 0.823, 0.0943], ["W", 0.3364, 0.4895, 0.0348], ["S", 0.0028, 0.1566, 0.9752], ["S", 0.0024, 0.1561, 0.0945], ["W", 0.5025, 0.8229, 0.0344], ["S", 0.1691, 0.4893, 0.9756], ["S", 0.17, 0.4901, 0.0943], ["W", 0.5025, 0.3228, 0.0346], ["S", 0.169, 0.9898, 0.9749], ["S", 0.1694, 0.9892, 0.0943], ["W", 0.6694, 0.6566, 0.0346], ["S", 0.3356, 0.3225, 0.9751], ["S", 0.3362, 0.323, 0.0945], ["W", 0.8359, 0.9895, 0.0347], ["S", 0.5026, 0.6561, 0.9749], ["S", 0.5028, 0.6567, 0.0942], ["W", 0.6689, 0.156, 0.0343], ["S", 0.3354, 0.8224, 0.9747], ["S", 0.3367, 0.8239, 0.0939], ["W", 0.8357, 0.4895, 0.0345], ["S", 0.5024, 0.1565, 0.9747], ["S", 0.5024, 0.1559, 0.0941], ["W", 0.0025, 0.823, 0.0346], ["S", 0.669, 0.4897, 0.9749], ["S", 0.6693, 0.4898, 0.0942], ["W", 0.0023, 0.3228, 0.0349], ["S", 0.6694, 0.9894, 0.9748], ["S", 0.6689, 0.9895, 0.0941], ["O", 0.2243, 0.7916, 0.7652], ["O", 0.3973, 0.2457, 0.6932], ["O", 0.9609, 0.9164, 0.2592], ["O", 0.207, 0.4392, 0.5635], ["O", 0.3423, 0.9003, 0.3952], ["Nb", 0.494, 0.827, 0.5431], ["Nb", 0.5536, 0.2563, 0.7356], ["O", 0.8643, 0.1568, 0.4285], ["O", 0.8813, 0.9027, 0.4559], ["O", 0.0429, 0.3978, 0.4807], ["Nb", 0.9975, 0.8872, 0.3955], ["O", 0.1984, 0.7064, 0.2006], ["O", 0.4111, 0.1579, 0.3404], ["O", 0.165, 0.4406, 0.7705], ["O", 0.0039, 0.2442, 0.3404], ["O", 0.0362, 0.3708, 0.6359], ["O", 0.1147, 0.0431, 0.3443], ["Nb", 0.5995, 0.5501, 0.584], ["Nb", 0.2055, 0.3814, 0.5002], ["O", 0.3595, 0.6376, 0.6338], ["O", 0.4322, 0.621, 0.7247], ["O", 0.4557, 0.921, 0.4887], ["O", 0.9021, 0.2426, 0.7365], ["Nb", 0.6588, 0.4619, 0.4775], ["O", 0.1666, 0.625, 0.8678], ["O", 0.4413, 0.8621, 0.7135], ["Nb", 0.1317, 0.7361, 0.6996], ["Nb", 0.3429, 0.5276, 0.7979], ["Nb", 0.7884, 0.6768, 0.6957], ["O", 0.6198, 0.9893, 0.3778], ["Nb", 0.4634, 0.8209, 0.3493], ["O", 0.4127, 0.419, 0.3576], ["O", 0.1239, 0.2253, 0.2526], ["Nb", 0.5089, 0.7819, 0.6693], ["O", 0.1421, 0.7055, 0.4693], ["Nb", 0.4254, 0.553, 0.4077], ["O", 0.8937, 0.8354, 0.6549], ["O", 0.9766, 0.566, 0.2849], ["O", 0.6546, 0.2008, 0.6977], ["O", 0.1686, 0.196, 0.5119], ["O", 0.428, 0.7323, 0.8125], ["O", 0.6298, 0.0184, 0.7852], ["O", 0.6008, 0.5264, 0.4198], ["O", 0.7052, 0.4139, 0.3447], ["Nb", 0.7421, 0.9605, 0.4206], ["Nb", 0.0703, 0.3503, 0.7048], ["Nb", 0.1984, 0.9561, 0.7917], ["Nb", 0.5233, 0.3306, 0.3723], ["O", 0.1894, 0.1234, 0.7671], ["O", 0.9687, 0.4705, 0.3827], ["O", 0.0783, 0.8019, 0.344], ["O", 0.3707, 0.8714, 0.3013], ["Nb", 0.2617, 0.9645, 0.32], ["O", 0.9411, 0.6382, 0.7103], ["O", 0.8237, 0.4593, 0.4788], ["O", 0.9926, 0.381, 0.1995], ["Nb", 0.808, 0.8487, 0.5256], ["O", 0.226, 0.9771, 0.2576], ["O", 0.2413, 0.3393, 0.6928], ["Nb", 0.4526, 0.4698, 0.6943], ["Nb", 0.1624, 0.0424, 0.5503], ["Nb", 0.4372, 0.8975, 0.7909], ["O", 0.89, 0.687, 0.4041], ["O", 0.8586, 0.9417, 0.3662], ["O", 0.3296, 0.6385, 0.3751], ["O", 0.1867, 0.7558, 0.632], ["O", 0.6089, 0.7328, 0.5619], ["Nb", 0.1621, 0.5654, 0.6109], ["Nb", 0.2809, 0.888, 0.4613], ["Nb", 0.1933, 0.1258, 0.6956], ["O", 0.7389, 0.6463, 0.514], ["O", 0.4388, 0.4274, 0.6214], ["O", 0.4213, 0.4244, 0.7727], ["Ga", 0.872, 0.9865, 0.6463], ["O", 0.1899, 0.0793, 0.6185], ["O", 0.7908, 0.6728, 0.3062], ["O", 0.9975, 0.8743, 0.5388], ["O", 0.0452, 0.8665, 0.825], ["O", 0.2027, 0.3859, 0.4181], ["O", 0.0272, 0.5542, 0.5664], ["O", 0.5738, 0.7495, 0.4091], ["O", 0.8566, 0.9869, 0.5764], ["Ga", 0.7265, 0.0947, 0.7265], ["O", 0.7603, 0.7429, 0.7508], ["O", 0.337, 0.9454, 0.8394], ["O", 0.7125, 0.9568, 0.6816], ["O", 0.6846, 0.9147, 0.4927], ["O", 0.1355, 0.561, 0.6924], ["O", 0.7465, 0.5635, 0.6151], ["Nb", 0.0109, 0.3374, 0.4011], ["O", 0.6828, 0.7421, 0.2121], ["O", 0.6231, 0.4654, 0.708], ["O", 0.1517, 0.9617, 0.4384], ["O", 0.5233, 0.903, 0.6067], ["Nb", 0.8827, 0.5919, 0.3402], ["O", 0.3962, 0.5201, 0.4803], ["O", 0.3142, 0.6935, 0.5463], ["Nb", 0.1009, 0.5413, 0.2398], ["O", 0.5461, 0.3935, 0.535], ["O", 0.2151, 0.5087, 0.2748], ["O", 0.3193, 0.4747, 0.8664], ["O", 0.0193, 0.1295, 0.6821], ["O", 0.5663, 0.7732, 0.3053], ["O", 0.5413, 0.2782, 0.4377], ["O", 0.6058, 0.6629, 0.6596], ["O", 0.2954, 0.0091, 0.5238], ["O", 0.6582, 0.3416, 0.7951], ["Nb", 0.9991, 0.0949, 0.2997], ["O", 0.4225, 0.0806, 0.7598], ["O", 0.816, 0.0144, 0.2744], ["Nb", 0.7414, 0.8052, 0.2713], ["O", 0.1549, 0.9318, 0.7093], ["Ga", 0.006, 0.5417, 0.4987], ["H", 0.0007, 0.2973, 0.1972], ["H", 0.2866, 0.7916, 0.2069], ["H", 0.1823, 0.326, 0.2602], ["H", 0.0335, 0.891, 0.2547], ["H", 0.209, 0.726, 0.8714], ["H", 0.6641, 0.419, 0.8145], ["H", 0.2697, 0.504, 0.8893], ["H", 0.0672, 0.5896, 0.8718]]}, "definitions": "The barrier for holes is the channel's valence edge less the insulator's, and that for electrons is the insulator's conduction edge less the channel's. By our own rule, the glass's valence edge passes over one filled level for every 20 anions, which in oxides usually puts it 0.2 to 0.7 eV under the highest, and with nitrogen can put it further. Its conduction edge passes over up to as many empty levels that are spread over fewer than ten atoms.", "run_times": ["r²SCAN and HSE06 on the channel in our DFT code, 2 runs (3 to 12 atoms): 22 to 28 s each on 16 vCPUs (AMD EPYC, Intel Xeon).", "melt, quench and vibrations of the glass with PET-MAD, 6 runs (102 atoms): 2,081 to 2,597 s each on 4 vCPUs (AMD EPYC).", "r²SCAN relaxation of the glass in our DFT code, 6 runs (102 atoms): 242 to 1,016 s each on 16 vCPUs (AMD EPYC, Intel Xeon).", "levels of the glass in our DFT code, once with HSE06 and twice with dielectric-dependent PBE0, 6 runs (102 atoms): 358 to 429 s each on 16 vCPUs (AMD EPYC).", "melt and quench of the film with PET-MAD, 16 runs (121 atoms): 772 to 2,103 s each on 4 vCPUs (AMD EPYC, Intel Xeon).", "relaxation of the sheet on the film with PET-MAD and D3, 16 runs (157 atoms): 383 to 589 s each on 4 vCPUs (AMD EPYC, Intel Xeon).", "r²SCAN+rVV10 relaxation of the stack in our DFT code, 16 runs (157 atoms): 59 to 190 s each on 16 vCPUs (AMD EPYC, Intel Xeon)."]}